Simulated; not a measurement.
{"formula": "BeAlSiO4(OH)", "space_group": "P2_1/c", "property": "the elastic constants, and the bulk, shear and Young's moduli", "method": {"name": "small strains, starting from the crystal as relaxed in rev-vdW-DF2", "program": "VASP 6.6.1", "run_in": "rev-vdW-DF2", "as_run": ["VASP strained the relaxed crystal, in rev-vdW-DF2."], "in_general": "The cell is strained slightly along each independent direction, its atoms are relaxed, and the elastic constants are read from the stresses, in the ground state's own method and magnetic order. The moduli are Hill's means for a dense polycrystal at 0 K. They say how a perfect crystal gives at first, and nothing of when it yields or breaks. Our DFT code, VASP or ABINIT gives the forces and stresses, and our own scripts fit the constants to them. Outside our DFT code they also relax the atoms, and they correct VASP's stress for its cutoff."}, "notes": ["VASP strained the relaxed crystal, in rev-vdW-DF2."], "values": {"bulk_modulus_in_GPa": 147, "shear_modulus_in_GPa": 93, "Young's_modulus_in_GPa": 231}, "structure": {"cell": {"a": 4.655, "b": 14.388, "c": 4.807, "beta": 100.22}, "sites": [["Be", "4e", 0.0436, 0.1991, 0.3269], ["Al", "4e", 0.4576, 0.5555, 0.2482], ["H", "4e", 0.5146, 0.2053, 0.481], ["Si", "4e", 0.0362, 0.6001, 0.6772], ["O", "4e", 0.0285, 0.7003, 0.8445], ["O", "4e", 0.1506, 0.6228, 0.3779], ["O", "4e", 0.2625, 0.5315, 0.8819], ["O", "4e", 0.2909, 0.0535, 0.8988], ["O", "4e", 0.3805, 0.169, 0.3427]], "relaxed_in": "rev-vdW-DF2", "starting_structure": "a measured one from the Crystallography Open Database"}, "notes_on_the_results": {"notes": ["Elastic constants in GPa (atoms relaxed under strains of about 1%, x along a and y in the plane of a and b): C₁₁ = 274, C₁₂ = 82.3, C₁₃ = 97.8, C₂₂ = 241, C₂₃ = 75.4, C₃₃ = 304, C₄₄ = 102, C₅₅ = 107, C₆₆ = 76.5, C₁₅ = 15.9, C₂₅ = 15.7, C₃₅ = −9.0, C₄₆ = 12.3.", "A polycrystal, by Hill's mean: bulk modulus 147 GPa, shear modulus 93.1 GPa, Young's modulus 231 GPa, Poisson's ratio 0.24."]}, "run_times": {"this_calculation": ["The learned potential PET-OMat, finite-difference Hessian to precondition DFT's relaxation, 9 runs (36 atoms): 13 to 20 s each on 4 vCPUs (AMD EPYC), summing to 2.5 min.", "VASP, rev-vdW-DF2 relaxation in a fixed cell for the elastic constants, 9 runs (36 atoms, 72 k-points): from 2.5 min (2 steps) to 15 min (5 steps) on 32 vCPUs, summing to 74 min.", "Together these used 40 vCPU-hours."]}}